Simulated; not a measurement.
{"material": "amorphous SiO₂/largely crystalline HfO₂ with an oxide layer of 75% Ba and 25% Ca", "family": "dipole layers between amorphous silica and largely crystalline hafnia", "design": {"dopant": "Ca", "codopant": "Ba", "share": 75}, "added_cations_1e14_per_cm2": {"Ba": 5.44, "Ca": 1.81}, "method": "Learned potentials made this structure. NEP89 quenched the two films, and PET-MAD relaxed them, and then, with every mass set to 25 u, melted the middle of the stack at 5000 K, held it at 3200 K for 4.5 ps, cooled it to 1400 K in 9 ps and then to 100 K, and relaxed it. r²SCAN at 500 eV (PAW, Γ point, dipole correction) then relaxed it for up to 12 steps, towards 0.12 eV/Å. Atoms tagged 0 stayed where the potentials put them, and those tagged 2 moved as one body. The undoped stacks' and crystalline oxides' values were calculated beforehand in the DFT code, with the same PAW files. A threshold shift is the vacuum step of a blank, which is the same stack with a layer of HfO₂, less this stack's.", "check_against_measurements": "This method missed its check: for six elements, differences between mean shifts were 0.32 V off, where 0.25 was allowed and predicting no change gives 0.44. That supports a large change's direction, and not its size. The other quantities are unchecked. No measured shift was compared for Ba. No measured shift was compared for Ca.", "limits": "There is no silicon channel, gate metal or fixed charge, and the layer was put at the interface by hand. The potentials have no explicit long-range electrostatics. PET-MAD's energies favour large dipoles more than r²SCAN's do, so it probably exaggerates differences between layers. The slab's free faces can set its gap. The melt's height is fixed by an assumed volume for each oxide, which the added thickness mostly repeats.", "note": "This is one small glass. Its step scatters from glass to glass by 0.6 to 1.2 V, depending on the layer, so only the mean of many is a prediction. A state's shares are as the DFT code divides it among the atoms, and another division would give other shares.", "zero_of_the_shifts": "The blank only adds HfO₂ to HfO₂, which should shift nothing, yet its vacuum step lies 0.26 ± 0.05 V from that of the stack with no layer, for an unknown cause. So the zero of these shifts is unsure by about that much, and those from the blank were mostly more negative than the measured ones.", "threshold_shift_of_all_cells_V": {"mean": -1.33, "standard_error": 0.085, "cells": 128, "mean_from_the_stack_with_no_layer": -1.065}, "r2SCAN": {"vacuum_step_hafnia_less_silica_eV": -0.306, "slab_gap_eV": 4.024, "highest_filled_state_shares": {"O": 0.95, "Si": 0.0, "Hf": 0.04, "Ba": 0.0, "Ca": 0.01}, "lowest_empty_state_shares": {"O": 0.63, "Si": 0.19, "Hf": 0.05, "Ba": 0.12, "Ca": 0.01}, "threshold_shift_V": -1.302, "largest_force_left_eV_per_angstrom": 0.301, "dopants": {"Ba": {"effective_coordination_number": 5.67, "oxygen_bond_angstrom": 2.716, "share_of_its_oxygens_on_Si": 0.54, "share_of_its_oxygens_on_Hf": 0.65}, "Ca": {"effective_coordination_number": 5.05, "oxygen_bond_angstrom": 2.3, "share_of_its_oxygens_on_Si": 0.09, "share_of_its_oxygens_on_Hf": 1.0}}, "Si_O_Si_bridges": 42, "oxygens_on_one_Si": 12, "O_O_bonds": 0}, "structure_from_the_learned_potentials": {"cell_angstrom": [10.5, 10.5, 29.0], "elements": "O O O Si O Si O Si O O O Si Si O Si O Si O O Si O O O Si Si O O O Si Si O Si O Si O Si O Si O Si O O Si O Si O O O O Si O O O O O O O O O O Si O Si O Si O O O O O Si O Hf Hf O Hf O O O O O O Hf O Hf Hf O Hf O Hf O O O O O Hf Hf Hf O O Hf O Hf O O O O Hf Hf O O O Hf O O O Hf O O Hf O O O Hf O O O O O O Hf O Hf O O O Hf O O Hf O O Hf O Ba O O Ca Ba Ba O O O O Ca Ba Ba Ba O O", "tags": "1110100110100011111010010000001110010101011001001011010100111100100011102221121221221211112211121112121211212121221211222122212121112122121212211111111111111111", "positions_angstrom": [[2.773, 5.646, 9.786], [1.669, 0.02, 12.821], [4.85, 0.186, 9.751], [3.048, 6.274, 8.324], [5.952, 6.204, 9.98], [3.704, 4.766, 5.858], [3.866, 1.414, 7.369], [1.728, 1.088, 14.039], [8.079, 6.274, 15.012], [5.513, 8.206, 5.244], [6.896, 4.715, 12.058], [8.765, 9.824, 6.176], [5.03, 0.634, 8.185], [2.208, 0.648, 5.42], [4.822, 3.789, 15.309], [7.326, 10.287, 11.064], [5.678, 7.324, 8.857], [6.369, 8.616, 9.481], [9.626, 9.664, 9.364], [8.962, 6.721, 6.368], [5.905, 2.698, 14.758], [8.94, 5.704, 7.647], [10.147, 10.12, 5.332], [2.514, 3.976, 13.406], [7.987, 1.631, 8.163], [7.657, 6.452, 5.397], [0.04, 3.918, 8.804], [5.44, 9.821, 7.294], [5.764, 9.775, 5.687], [8.961, 4.293, 8.444], [3.808, 4.503, 14.25], [5.852, 9.658, 10.597], [1.48, 9.767, 10.255], [3.611, 1.467, 5.768], [2.461, 5.691, 5.255], [7.273, 5.377, 16.116], [8.666, 0.412, 7.366], [8.798, 0.08, 10.432], [1.766, 6.825, 7.502], [0.636, 10.263, 8.946], [6.324, 6.992, 7.441], [7.851, 4.4, 9.658], [3.389, 4.211, 10.386], [6.371, 1.542, 8.236], [6.106, 6.777, 5.836], [9.832, 0.158, 11.696], [8.414, 3.063, 7.514], [5.112, 5.533, 5.432], [2.66, 0.421, 15.187], [1.471, 6.856, 5.893], [5.193, 9.084, 11.915], [1.128, 4.616, 13.868], [4.819, 0.511, 5.092], [0.203, 3.048, 11.252], [8.879, 8.308, 6.772], [4.99, 3.926, 10.255], [3.632, 4.993, 7.479], [3.628, 3.132, 5.446], [0.328, 1.555, 14.68], [0.644, 1.38, 9.009], [0.744, 9.697, 11.754], [7.976, 3.918, 16.184], [1.202, 9.896, 5.838], [1.726, 8.403, 5.359], [6.459, 4.757, 10.538], [1.096, 9.805, 7.443], [4.09, 7.516, 8.522], [7.354, 10.024, 5.36], [8.527, 1.529, 9.712], [2.438, 3.071, 9.754], [0.801, 2.804, 9.793], [10.402, 6.494, 5.626], [4.143, 9.44, 23.474], [9.4, 9.435, 23.486], [5.29, 0.687, 23.908], [3.626, 9.506, 19.658], [1.432, 4.512, 20.287], [0.364, 2.435, 22.09], [3.177, 9.767, 17.745], [5.615, 5.939, 22.089], [5.286, 4.189, 23.904], [6.695, 7.8, 20.366], [4.139, 5.936, 23.474], [8.146, 2.435, 21.903], [10.058, 0.561, 16.405], [1.481, 0.687, 22.372], [6.575, 2.517, 18.315], [0.076, 9.504, 19.736], [2.909, 4.497, 11.915], [10.469, 6.182, 19.208], [0.366, 9.436, 22.091], [8.141, 5.938, 21.903], [3.858, 7.589, 19.482], [6.858, 3.856, 20.338], [3.772, 1.494, 19.043], [1.476, 7.685, 22.368], [7.108, 2.023, 16.387], [5.237, 2.623, 19.824], [5.478, 9.638, 18.939], [2.85, 0.691, 23.847], [5.584, 9.15, 16.838], [0.043, 7.681, 23.902], [2.995, 5.814, 19.746], [5.285, 7.687, 23.905], [4.268, 4.322, 19.549], [5.427, 0.595, 16.423], [8.104, 0.687, 23.865], [8.539, 7.94, 16.318], [4.14, 2.436, 23.476], [6.698, 0.945, 20.312], [2.889, 5.933, 21.885], [2.6, 2.346, 13.455], [1.477, 4.185, 22.369], [2.895, 9.448, 21.886], [7.685, 9.215, 17.706], [5.621, 9.44, 22.095], [8.313, 2.451, 19.558], [9.273, 7.897, 19.628], [2.846, 4.188, 23.842], [9.398, 2.432, 23.486], [0.361, 5.934, 22.086], [1.743, 5.861, 18.151], [8.1, 7.687, 23.86], [6.731, 4.187, 22.385], [0.043, 4.184, 23.904], [0.328, 9.814, 17.846], [2.893, 2.434, 21.886], [9.333, 4.345, 19.225], [2.847, 7.689, 23.837], [1.646, 0.264, 20.243], [7.415, 9.48, 19.688], [4.311, 8.346, 15.578], [9.395, 5.933, 23.485], [8.941, 1.817, 17.626], [8.1, 4.186, 23.859], [8.15, 9.444, 21.904], [3.243, 1.222, 17.038], [0.047, 0.684, 23.906], [9.953, 6.664, 17.305], [6.735, 0.688, 22.389], [6.884, 8.697, 15.342], [5.62, 2.437, 22.096], [6.73, 7.688, 22.386], [1.287, 7.645, 20.197], [0.368, 5.89, 11.558], [1.355, 1.837, 17.29], [5.693, 5.113, 15.72], [1.663, 2.399, 19.558], [5.768, 6.974, 13.627], [8.822, 2.559, 12.947], [8.322, 1.037, 15.253], [3.946, 3.061, 16.447], [9.176, 0.451, 19.883], [7.197, 6.385, 17.378], [7.297, 5.891, 19.551], [4.964, 0.228, 13.819], [0.207, 4.176, 16.386], [1.841, 8.061, 16.335], [9.896, 9.192, 15.58], [0.472, 8.204, 12.169]]}, "structure_after_r2SCAN": {"cell_angstrom": [10.5, 10.5, 29.0], "elements": "O O O Si O Si O Si O O O Si Si O Si O Si O O Si O O O Si Si O O O Si Si O Si O Si O Si O Si O Si O O Si O Si O O O O Si O O O O O O O O O O Si O Si O Si O O O O O Si O Hf Hf O Hf O O O O O O Hf O Hf Hf O Hf O Hf O O O O O Hf Hf Hf O O Hf O Hf O O O O Hf Hf O O O Hf O O O Hf O O Hf O O O Hf O O O O O O Hf O Hf O O O Hf O O Hf O O Hf O Ba O O Ca Ba Ba O O O O Ca Ba Ba Ba O O", "tags": "1110100110100011111010010000001110010101011001001011010100111100100011102221121221221211112211121112121211212121221211222122212121112122121212211111111111111111", "positions_angstrom": [[2.796, 5.65, 9.782], [1.761, -0.07, 12.811], [4.873, 0.168, 9.745], [3.048, 6.274, 8.324], [5.961, 6.223, 10.0], [3.704, 4.766, 5.858], [3.866, 1.414, 7.369], [1.895, 0.972, 14.051], [8.716, 5.991, 14.61], [5.513, 8.206, 5.244], [6.917, 4.687, 12.006], [8.765, 9.824, 6.176], [5.03, 0.634, 8.185], [2.208, 0.648, 5.42], [5.34, 3.62, 14.926], [7.357, 10.254, 11.04], [5.677, 7.318, 8.85], [6.434, 8.613, 9.396], [9.65, 9.671, 9.339], [8.962, 6.721, 6.368], [6.332, 2.514, 14.248], [8.94, 5.704, 7.647], [10.147, 10.12, 5.332], [2.721, 3.904, 13.398], [7.987, 1.631, 8.163], [7.657, 6.452, 5.397], [0.04, 3.918, 8.804], [5.44, 9.821, 7.294], [5.764, 9.775, 5.687], [8.961, 4.293, 8.444], [4.157, 4.294, 14.049], [5.903, 9.62, 10.524], [1.525, 9.804, 10.23], [3.611, 1.467, 5.768], [2.461, 5.691, 5.255], [7.806, 5.101, 15.637], [8.666, 0.412, 7.366], [8.839, 0.066, 10.424], [1.766, 6.825, 7.502], [0.656, 10.285, 8.941], [6.324, 6.992, 7.441], [7.813, 4.384, 9.612], [3.37, 4.221, 10.366], [6.371, 1.542, 8.236], [6.106, 6.777, 5.836], [9.883, 0.126, 11.68], [8.414, 3.063, 7.514], [5.112, 5.533, 5.432], [2.98, 0.351, 15.093], [1.471, 6.856, 5.893], [5.238, 8.957, 11.791], [1.479, 4.641, 14.059], [4.819, 0.511, 5.092], [0.215, 3.071, 11.257], [8.879, 8.308, 6.772], [4.981, 3.929, 10.233], [3.632, 4.993, 7.479], [3.628, 3.132, 5.446], [0.521, 1.349, 14.799], [0.634, 1.4, 9.004], [0.806, 9.663, 11.724], [8.41, 3.603, 15.587], [1.202, 9.896, 5.838], [1.726, 8.403, 5.359], [6.449, 4.738, 10.494], [1.096, 9.805, 7.443], [4.09, 7.516, 8.522], [7.354, 10.024, 5.36], [8.526, 1.516, 9.715], [2.439, 3.069, 9.73], [0.804, 2.826, 9.797], [10.402, 6.494, 5.626], [4.722, 9.455, 23.175], [9.979, 9.45, 23.187], [5.869, 0.702, 23.609], [4.329, 9.493, 19.428], [1.955, 4.635, 19.976], [0.942, 2.45, 21.79], [3.7, 9.608, 17.578], [6.194, 5.954, 21.79], [5.865, 4.205, 23.604], [7.373, 7.765, 20.044], [4.718, 5.952, 23.174], [8.725, 2.45, 21.604], [9.99, 0.07, 16.111], [2.06, 0.702, 22.072], [7.074, 2.532, 18.019], [0.744, 9.566, 19.372], [2.901, 4.464, 11.897], [11.189, 6.2, 19.006], [0.945, 9.452, 21.792], [8.72, 5.954, 21.603], [4.605, 7.549, 19.33], [7.399, 3.869, 20.038], [4.499, 1.228, 18.888], [2.054, 7.701, 22.068], [7.377, 1.853, 16.116], [5.836, 2.576, 19.572], [6.176, 9.509, 18.562], [3.428, 0.707, 23.547], [6.04, 8.96, 16.517], [0.622, 7.696, 23.602], [3.653, 5.839, 19.471], [5.864, 7.702, 23.605], [4.63, 4.124, 19.283], [5.838, 0.387, 16.112], [8.683, 0.702, 23.565], [9.052, 7.56, 16.054], [4.719, 2.452, 23.176], [7.291, 0.902, 20.006], [3.468, 5.948, 21.585], [2.654, 2.279, 13.414], [2.056, 4.2, 22.069], [3.473, 9.463, 21.587], [8.466, 9.209, 17.275], [6.2, 9.455, 21.795], [8.868, 2.386, 19.243], [9.933, 7.945, 19.341], [3.425, 4.203, 23.543], [9.976, 2.448, 23.186], [0.94, 5.949, 21.786], [2.401, 6.031, 17.908], [8.679, 7.703, 23.56], [7.31, 4.203, 22.086], [0.622, 4.199, 23.604], [0.851, 9.842, 17.443], [3.472, 2.45, 21.586], [9.904, 4.137, 18.937], [3.426, 7.704, 23.537], [2.216, 0.334, 19.966], [8.093, 9.43, 19.348], [4.703, 8.349, 15.23], [9.974, 5.948, 23.186], [9.239, 1.634, 17.267], [8.678, 4.201, 23.56], [8.728, 9.46, 21.604], [3.798, 1.104, 16.887], [0.626, 0.699, 23.607], [10.464, 6.478, 17.136], [7.314, 0.703, 22.089], [7.302, 8.217, 15.186], [6.199, 2.452, 21.796], [7.309, 7.703, 22.087], [1.936, 7.695, 19.914], [0.16, 5.783, 12.117], [2.25, 2.15, 17.288], [6.22, 4.971, 15.227], [2.507, 2.518, 19.404], [6.011, 6.921, 13.334], [8.75, 2.473, 12.894], [8.381, 0.676, 14.927], [4.806, 2.833, 16.229], [9.783, 0.425, 19.562], [7.793, 5.972, 17.004], [8.057, 5.841, 19.255], [5.091, 0.203, 13.58], [0.538, 3.822, 16.395], [2.288, 7.998, 16.03], [10.306, 8.782, 15.183], [0.524, 8.16, 12.075]]}, "run_times": ["melt and quench of 2 cells with the learned potential PET-MAD, 64 runs (160 atoms): 2,040 to 4,809 s each on 4 vCPUs (AMD EPYC, Intel Xeon).", "r²SCAN relaxation, 128 runs (160 atoms): 93 to 1,182 s each on 16 vCPUs (AMD EPYC, Intel Xeon).", "HSE06 single point, 4 runs (160 atoms): 399 to 710 s each on 16 vCPUs (AMD EPYC, Intel Xeon)."]}